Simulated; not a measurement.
{"formula": "La4PdIn", "space_group": "F-43m", "property": "electric field gradients and quadrupole couplings", "method": {"name": "r²SCAN", "program": "our DFT code", "known_error": "In our tests on 74 crystals, none a known magnet or with a U, 83 quadrupole couplings lay typically 10% from the measured ones, but small ones can be far off, and in four salts with nearly degenerate d orbitals Fe's Mössbauer splittings were mostly 1.6 to 3 times too large."}, "notes": ["The gradients are for atoms at rest. Vzz is the tensor's principal value of largest size. A coupling is the size of eQVzz/h, for the isotope's tabulated quadrupole moment Q (Stone, IAEA, INDC(NDS)-0833, 2021). A site's number counts its element's sites in the structure's order.", "Spin–orbit coupling is left out, which can move the gradients at and beside In. In our tests it moved some heavy elements' by next to nothing, and Bi's in Bi₂Se₃ by over half.", "The gradient at Pd is what is left of large parts that cancel. In our repeats of gradients over 0.3 × 10²¹ V/m² that passed our other checks, our DFT code's and VASP's sizes differed by over a quarter at 3 of 36 sites of Pd and 12 of 55 of Pt.", "At La1, La2, La3 and Pd, a coarser mesh of k-points may change the gradient by up to a quarter, or by 0.04 × 10²¹ V/m² where it is small.", "The gradients are those of the magnetic state, whose order, uneven filling of the orbitals or slight distortion can give a site a gradient or an asymmetry that the structure's symmetry forbids. Where it makes a site's atoms differ, the largest is given. An NQR line leaves out the hyperfine field of that order, which would split it."], "caution": "The crystal's structure or ground state is in some doubt; see the notes after the results.", "values": {"sites": {"La1": {"Vzz_1e21_V_per_m2": -8.44, "asymmetry": 0.0, "isotope": "139La", "quadrupole_coupling_size_MHz": 42.0, "highest_NQR_line_MHz": 9.01}, "La2": {"Vzz_1e21_V_per_m2": -6.76, "asymmetry": 0.09, "isotope": "139La", "quadrupole_coupling_size_MHz": 33.7, "highest_NQR_line_MHz": 7.21}, "La3": {"Vzz_1e21_V_per_m2": 4.69, "asymmetry": 0.57, "isotope": "139La", "quadrupole_coupling_size_MHz": 23.4, "highest_NQR_line_MHz": 4.83}, "Pd": {"Vzz_1e21_V_per_m2": 13.5, "asymmetry": 0.0, "isotope": "105Pd", "quadrupole_coupling_size_MHz": 216, "highest_NQR_line_MHz": 64.7}, "In": {"Vzz_1e21_V_per_m2": 7.9, "asymmetry": 0.0, "Vzz_axis": "along ⟨111⟩", "isotope": "115In", "quadrupole_coupling_size_MHz": 148, "highest_NQR_line_MHz": 24.6}}}, "structure": {"cell": {"a": 14.444}, "sites": [["La", "16e", 0.1009, 0.1009, 0.1009], ["La", "24f", 0.3151, 0, 0], ["La", "24g", 0.5522, 0.25, 0.25], ["Pd", "16e", 0.8925, 0.8925, 0.8925], ["In", "16e", 0.3291, 0.3291, 0.3291]], "relaxed_in": "r²SCAN", "starting_structure": "a calculated one from the Alexandria database"}, "ground_state": {"method": "r²SCAN", "program": "our DFT code", "energy_above_hull_meV_per_atom": 17, "magnetic_order": "ferromagnetic"}, "notes_on_the_results": {"notes": ["Among the atoms of In, Vzz lies along 4 different directions.", "By Löwdin's projections, In's p orbital along the axis of Vzz holds 0.68 electrons, and the two across it 0.79 each on average. These counts move charge from anions to cations, so they compare only between sites with like neighbours, and to about 0.03 electron. In our tests an imbalance of under 0.2 electron followed the gradient poorly.", "The remaining notes are on the crystal's structure and ground state.", "DFT often gives a metal weak moments that the real one lacks, so this one's may not be real."]}, "run_times": {"this_property": ["Our DFT code, r²SCAN single point with electric field gradients, 2 runs (24 atoms, spin-polarised): 50 s (5×5×5 k-mesh) and 3.9 min (7×7×7 k-mesh) on 16 vCPUs.", "Our DFT code, r²SCAN single point (24 atoms, 128 k-points, spin-polarised): 58 s on 16 vCPUs (AMD EPYC).", "Together these used 90 vCPU-minutes."]}}